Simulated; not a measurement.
{"formula": "Hf2Ga", "space_group": "I4/mcm", "property": "phonon-limited electrical resistivity", "method": {"name": "Harmonic phonons and their coupling to the electrons by linear response in PBEsol, with spin–orbit coupling, and then the Boltzmann equation, whose result our own script scales to the converged plasma energy", "program": "dft", "known_error": "In our tests on 16 heavy metals it gave 0.6 to 1.3 times the measured resistivities, and typically 0.85 times."}, "notes": ["The mesh of phonons stands for a supercell 16 Å wide. The electrons' smearing of 0.4 eV, with which the phonons were calculated, can hide a weak charge-density wave. For the sums over the Fermi surface, the phonons and their coupling were interpolated onto a much denser mesh.", "The resistivity that is given without an axis is the inverse of the conductivity's mean over directions, the mean free path is a mean too, and the plasma energy a root mean square.", "In our tests on 19 superconductors, which were without spin–orbit coupling, λ in PBEsol missed the value inferred from experiment by a factor of 1.4 on average.", "It's in PBEsol since we don't run r²SCAN's linear response with spin–orbit coupling."], "caution": "Some of these results are doubtful; see the notes after them.", "values": {"resistivity_300K_microohm_cm": 36, "resistivity_by_axis_300K_microohm_cm": {"a": 52, "c": 23}, "resistivity_rise_300K_percent_per_K": 0.35, "resistivity_77K_microohm_cm": 6.9, "resistivity_of_8nm_wire_along_best_of_three_axes_300K_microohm_cm": 28, "current_weighted_mean_free_path_300K_nm": 3.5, "drude_lifetime_300K_fs": 8.1, "electronic_thermal_conductivity_by_wiedemann_franz_300K_W_per_m_K": 20, "plasma_energy_eV": 4.1, "plasma_energy_by_axis_eV": {"a": 3.5, "c": 5.1}, "root_mean_square_fermi_speed_1e6_m_per_s": 0.38, "states_of_both_spins_at_fermi_level_per_eV_per_atom": 0.85, "electron_phonon_coupling_lambda": 0.5, "transport_electron_phonon_coupling": 0.53, "phonon_energy_below_which_half_of_the_transport_coupling_lies_meV": 12, "phonon_energy_below_which_half_of_the_resistivity_at_77K_lies_meV": 11}, "structure": {"cell": {"a": 6.682, "c": 5.263}, "sites": [["Hf", "8h", 0.1541, 0.6541, 0], ["Ga", "4a", 0, 0, 0.25]], "relaxed_in": "r²SCAN", "starting_structure": "a measured one from the Crystallography Open Database"}, "ground_state": {"method": "r²SCAN", "program": "dft", "energy_above_hull_meV_per_atom": 0, "magnetic_order": "none"}, "notes_on_the_results": {"notes": ["The values aren't for the structure given, but for the one to which it relaxes again in PBEsol without spin–orbit coupling, where its volume is 2.4% smaller.", "In μΩ cm, the resistivity is 1207 times the transport coupling, λ_tr, over the square of the plasma energy in eV, times 0.98 for how fully 300 K excites the phonons, and times 0.97 for the rest: the current favours the states that scatter least, and the bands change within kT of the Fermi level. The rise with temperature and the value at 77 K are by Ziman's formula, which at 77 K lay 10 to 80% above the full Boltzmann equation in our tests.", "The wire is a square one along c, the best of three directions at right angles, whose walls scatter every electron diffusely. Wires in other directions may differ: in our two tests on cubic metals, they gave up to 7% more in NiAl, and about twice as much in ReO₃.", "The mean free path isn't scaled to the converged plasma energy, and its convergence with the mesh for the Fermi surface wasn't checked. With an eighth of the points on the mesh for the Fermi surface, the resistivity comes out within 1%, and the wire's differs by 2%. The full mesh's density of states is within 3% of the converged one. The phonons' own mesh wasn't refined. The phonons were calculated directly at none of the wavevectors that would double the primitive cell, so an instability there could be missed."]}, "run_times": {"this_property": ["PBEsol single point, 2 runs (6 atoms): 3 s (96 k-points) and 13 s (768 k-points) on 4 vCPUs.", "PBEsol relaxation (6 atoms, 7×7×7 k-mesh, 5 steps): 12 s on 4 vCPUs (AMD EPYC).", "PBEsol+SOC DFPT electron–phonon coupling with its ground state, Boltzmann resistivity and Eliashberg equations (6 atoms, 6×6×6 k-mesh, 3×3×3 q-mesh, 16×16×16 fine k- and q-mesh): 46 min on 60 vCPUs (Intel Xeon).", "Together these used 46 vCPU-hours."]}}